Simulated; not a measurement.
{"title": "First ligand exchange, on amorphous Ta₂O₅ with 4.7 OH per nm²: HfCp(NMe₂)₃ binds at O–H and loses NMe₂ as HNMe₂", "sort": "first ligand exchange", "process": "Steps of this sort occur in a precursor's half-cycle of atomic layer deposition. These molecules and this surface are one of many combinations that were calculated for comparison, and need not be a working process.", "equation": "O–H* + HfCp(NMe₂)₃ → O–Hf(C₅H₅)(NMe₂)₂* + HNMe₂", "notation": "A star marks what is bound to the surface. Cp is cyclopentadienyl and NMe₂ is dimethylamido.", "surface": "amorphous Ta₂O₅ with 4.7 OH per nm²", "molecules": ["HfCp(NMe₂)₃, (cyclopentadienyl)tris(dimethylamido)hafnium", "HNMe₂, dimethylamine"], "series": [{"series": "on several surfaces: HfCp(NMe₂)₃ binds at X–H and loses NMe₂ as HNMe₂", "what_changes": "the surface", "here": "amorphous Ta₂O₅ with 4.7 OH per nm²"}, {"series": "on amorphous Ta₂O₅ with 4.7 OH per nm²: M(C₅H₅)(NMe₂)₃ binds at O–H and loses NMe₂ as HNMe₂", "what_changes": "the central atom M", "here": "Hf"}, {"series": "on amorphous Ta₂O₅ with 4.7 OH per nm²: a precursor of Hf binds at O–H and loses NMe₂ as HNMe₂", "what_changes": "the rest of the precursor", "here": "HfCp(NMe₂)₃"}, {"series": "on amorphous Ta₂O₅ with 4.7 OH per nm²: HfCp(NMe₂)₃ loses one NMe₂ after another, the first as it arrives from the gas", "what_changes": "the number of ligands already lost", "here": 0}], "method": {"slab": "The slab was cut from a glass that the learned potential PET-MAD-S 1.6 quenched from the melt, and that r²SCAN+rVV10 relaxed to zero stress. Its lower part is held, and carries three split water molecules. That potential placed the water, and annealed the slab, and r²SCAN+rVV10 then chose among several forms. This is one patch of 1.3 nm² of one glass, whose sites differ from each other and from other patches'. For this record DFT relaxed all but the 49 held atoms of the slab's 102 (Ta₂₄H₁₂O₆₆), in a periodic cell of 11.13 by 11.42 Å at 92° (1.27 nm²) that is 32.5 Å high. Any DFT that went into making the slab beforehand, as for its lattice constants, was done in our DFT code, another plane-wave PAW code.", "dft": "Plane-wave PAW DFT in VASP 6.6.1, with a cutoff of 500 eV, the Γ point alone, Gaussian smearing of 0.01 eV and a dipole correction. Each gas is one molecule in a box, at the same cutoff. The PAW datasets are VASP's C_GW_new, H_GW, Hf_sv_GW, N_GW_new, O_GW_new and Ta_sv_GW, whose projectors are applied in real space on slabs. Structures were converged on r²SCAN+rVV10's own forces, to 0.03 eV/Å unless a doubt says otherwise, by our optimiser, in which a learned potential only chooses the next point. Each energy is then a single point from a fresh start, with its total moment held at a whole number. Where a closed shell on a slab had orbitals that polarise easily, or a narrow gap, a start with opposed moments was tried too, and a triplet if that won, if the gap was narrow or, in r²SCAN+rVV10, if one atom had filled and empty levels close together. A molecule with a small gap was tried at other total moments. Other methods began from r²SCAN+rVV10's moments, and on a slab kept an open shell's total. The lowest state is given, and that search can miss a lower one. The values in HSE06-D3(BJ), rev-vdW-DF2 and RPBE are such single points on r²SCAN+rVV10's structures, and not those methods' own minima or saddles. RPBE has no dispersion term, so can put a state that dispersion binds, as it does a large adsorbed molecule, far too high. Short launches in RPBE start each run, seed its spins, and print the charges of r²SCAN+rVV10's orbitals, which they then hold still. Their energies and forces, of which VASP can warn, aren't used.", "search": "Paths were searched with the potential PET-MAD (PET-MAD-S 1.6, learned from r²SCAN without spin), with D3(BJ) added. From 32 choices of reacting atoms it relaxed 288 poses with the bonds half made, tried to climb from 35 of them to saddles, and drove the bonds from 20 other starts, and found 26 paths, repeats included. The choices were of these sorts: at an OH bonded to one Ta, with that group's own hydrogen; at an OH bonded to two Ta, with that group's own hydrogen; at an OH bonded to one Ta, with the proton of a neighbour, an OH bonded to one Ta; at an OH bonded to one Ta, with the proton of a neighbour, an OH bonded to two Ta; at an OH bonded to two Ta, with the proton of a neighbour, an OH bonded to one Ta; at an OH bonded to two Ta, with that group's own hydrogen, from a start that also touches an O atom bonded to two Ta; at an OH bonded to two Ta, with that group's own hydrogen, from a start that also touches an OH bonded to one Ta; at an OH bonded to one Ta, with that group's own hydrogen, from a start that also touches an OH bonded to two Ta; and 1 more. A second learned potential made 188 further searches for saddles and relaxed 200 poses of the adsorbed gas. One of the lowest paths was then tried in DFT. A lower path, or another reaction altogether, may exist. Any barrier between the gas and the path's start wasn't searched for in DFT.", "zero_point_terms": "They are harmonic, from the vibrations of 13 atoms at and around the reacting bonds, with all the others held. Each is for r²SCAN+rVV10's own states, and needn't suit a method whose value is between others. None is given for a value whose free molecule isn't wholly among those atoms. DFT's are from central differences of 0.03 Å, which soften the turning of an X–H, so that a free H₂'s or HF's reads up to about 200i cm⁻¹. "}, "known_errors": ["This sort of step missed our check against measurements. Against 4 measured apparent activation energies, of silanes with silica's OH and of water with Al–CH₃, with zero-point terms added, r²SCAN+rVV10 was off by 0.27 eV on average (31% of their mean size), and too low in 2. On the same structures the error was 0.26 eV (30%) in HSE06-D3(BJ), 0.28 eV (33%) in rev-vdW-DF2, 0.48 eV (56%) in RPBE. Of 5 differences over 0.3 eV between those cases, r²SCAN+rVV10 had the right sign in 3, and was off by 0.45 eV (55%) on average. One reference was measured in supercritical CO₂, and one is our slope through two measured rates. No barrier of a metal precursor, or on a nitride, was checked. As a rough test of energies, one molecule's ligand exchanges in r²SCAN+rVV10 released this share of a whole cycle's measured heat, which includes the film's condensation: 72% for Al₂O₃. These checks, and any counts of repeated searches, are from calculations in our DFT code, another code. On our DFT code's structures for 81 cases, VASP's barriers and energies differed from that code's by a mean 0.016 eV in r²SCAN+rVV10 (1.4% of their mean size), by 0.009 eV or less in HSE06-D3(BJ) and RPBE (under 1%), and by 0.031 eV in rev-vdW-DF2 (3%). In the 38 quickest of 64 cases that were repeated whole, r²SCAN+rVV10's values differed by a median 0.013 eV (1%). But three of those searches ended with another path or site, and had values up to fourfold, or 1.5 eV, apart.", "In 97 random steps of this kind, searched with one potential, a second search with twice the tries found a path more than 0.1 eV lower, or one with no barrier, in 16, where barriers averaged 0.9 eV. Three slower ones hadn't ended, and neither search can find a mechanism that wasn't among its routes.", "In our DFT code, a finer k-mesh moved barriers and reaction energies by under 0.01 eV on average (under 1%), and by 0.17 eV at most.", "Energies are electronic ones, extrapolated to no smearing, with no zero-point, thermal or entropy terms and no spin–orbit coupling. They hold for this slab and coverage, and the slab's size wasn't varied for this case."], "reacting_bonds": {"site_and_mechanism": "at an OH bonded to one Ta, with that group's own hydrogen", "bonds_to_form": ["H99–N124", "Hf103–O82"], "bonds_to_break": ["O82–H99"], "bonds_free_to_break_or_stay": ["Hf103–N124"]}, "outcome": "No barrier was found along this path. DFT followed it downhill to the reacted state. It starts 0.25 eV below the reactants apart, with the gas's nearest atom 2.4 Å from one of the surface's. The gas can also stay whole, as the adsorbed complex, and the barrier from that is unknown. The path's largest rise is from the path's end to the products apart.", "values": [{"quantity": "barrier from the path's start to its end", "definition": "No saddle was found, in r²SCAN+rVV10. The other methods didn't test that.", "eV": {"r²SCAN+rVV10": 0.0}}, {"quantity": "largest rise", "definition": "Each method's own largest rise from one state to a later one, between the reactants and the products, among the states that it calculated, but for the adsorbed complex. In r²SCAN+rVV10 it's from the path's end to the products apart.", "eV": {"r²SCAN+rVV10": 1.0, "HSE06-D3(BJ)": 0.87, "rev-vdW-DF2": 0.86, "RPBE": 0.0}, "agreement": "The slab's 3 methods with dispersion span 0.14 eV, or 14% of r²SCAN+rVV10's value.", "zero_point_term_to_add_eV": {"r²SCAN+rVV10": -0.1}}, {"quantity": "adsorption energy", "definition": "The energy of the adsorbed complex less that of the reactants apart. It's negative where the gas binds, before it reacts. Only places near the reacting sites were searched.", "eV": {"r²SCAN+rVV10": -1.54, "HSE06-D3(BJ)": -1.68, "rev-vdW-DF2": -1.36, "RPBE": 0.2}, "agreement": "The slab's 3 methods with dispersion agree on the sign, and span 0.32 eV, or 21% of r²SCAN+rVV10's value. RPBE, without dispersion, has the opposite sign to r²SCAN+rVV10."}, {"quantity": "reaction energy", "definition": "The energy of the products apart less that of the reactants apart. It's negative where the step releases energy. The surface after was relaxed from this path's end, and may not be in its lowest form.", "eV": {"r²SCAN+rVV10": -1.81, "HSE06-D3(BJ)": -1.97, "rev-vdW-DF2": -1.65, "RPBE": -1.12}, "agreement": "The slab's 3 methods with dispersion agree on the sign, and span 0.32 eV, or 18% of r²SCAN+rVV10's value. RPBE, without dispersion, has the same sign as r²SCAN+rVV10."}, {"quantity": "reaction energy to the lowest product found", "definition": "The same equation's energy, to the lowest product of a separate search over sites and conformers, which a learned potential proposed and DFT relaxed. No path to that product was calculated. This case's series take this value. Its route or site, before it relaxed: at an OH bonded to two Ta, with the proton of a neighbour, an OH bonded to one Ta. In it O79 is bonded to Hf103, Ta62 and Ta77; O94 is bonded to H96 and Ta77; H96 is bonded to O94. It's the lower of the two in r²SCAN+rVV10, but in RPBE the product of the plain reaction energy lies lower.", "eV": {"r²SCAN+rVV10": -1.98, "HSE06-D3(BJ)": -2.24, "rev-vdW-DF2": -1.79, "RPBE": -0.41}, "agreement": "The slab's 3 methods with dispersion agree on the sign, and span 0.45 eV, or 23% of r²SCAN+rVV10's value. RPBE, without dispersion, has the same sign as r²SCAN+rVV10."}, {"quantity": "reaction energy before anything leaves", "definition": "The energy of the path's end less that of the reactants apart.", "eV": {"r²SCAN+rVV10": -2.8, "HSE06-D3(BJ)": -2.84, "rev-vdW-DF2": -2.51, "RPBE": -0.72}, "agreement": "The slab's 3 methods with dispersion agree on the sign, and span 0.33 eV, or 12% of r²SCAN+rVV10's value. RPBE, without dispersion, has the same sign as r²SCAN+rVV10."}, {"quantity": "desorption energy of what leaves", "definition": "The energy of the products apart less that of the path's end. It includes the surface's relaxation afterwards, and no barrier to it was searched for.", "eV": {"r²SCAN+rVV10": 1.0, "HSE06-D3(BJ)": 0.87, "rev-vdW-DF2": 0.86, "RPBE": -0.4}, "agreement": "The slab's 3 methods with dispersion agree on the sign, and span 0.14 eV, or 14% of r²SCAN+rVV10's value. RPBE, without dispersion, has the opposite sign to r²SCAN+rVV10.", "zero_point_term_to_add_eV": {"r²SCAN+rVV10": -0.1}}], "notes": ["HSE06-D3(BJ)'s exact exchange is on VASP's coarser grid (PRECFOCK = Fast). "], "states": {"about": "All of these are r²SCAN+rVV10's, unless a key names another method. An atom's number is its place in the cell, and a bonded neighbour is any atom within about 1.3 times the sum of the covalent radii, which at a saddle can be a mere contact. Energies count from the surface before the step, with any arriving gas far away. Stiff vibrations are the harmonic ones above 1300 cm⁻¹, of the atoms around the reacting bonds alone. A slab's gap and edges are those of the whole thin slab at its k-points, surface states and underside included, so they aren't the material's own. Where a molecule has no bound empty level, its LUMO is a state of its box. The dipole is the whole cell's, and is positive where its positive end is on top. Bader's charges are from VASP's smooth valence density, in basins that critic2 found, and in tests lay up to 0.23 e from those of our DFT code (about 6% of Si's, and 10% of H's). Bader's charges are left out where their basins were doubtful, and on a slab with covalent bonds between like atoms, where their signs can mislead. Hirshfeld's are on another scale, and are usually several times smaller. ", "in_order": [{"state": "the surface before the step", "is": "a minimum", "lengths_Å": {"O82–H99": 0.96}, "stiff_vibrations_per_cm": [3832], "bonded_neighbours_Å": {"O82": "H99 0.96, Ta72 1.89", "H99": "O82 0.96"}, "bader_charges_e": {"O82": -1.21, "H99": 0.66}, "hirshfeld_charges_e": {"O82": -0.34, "H99": 0.18}, "gap_eV": {"r²SCAN+rVV10": 3.73, "HSE06-D3(BJ)": 4.8}, "band_edges_from_the_vacuum_eV": {"r²SCAN+rVV10": {"highest_filled": -6.64, "lowest_empty": -2.91}, "HSE06-D3(BJ)": {"highest_filled": -7.42, "lowest_empty": -2.61}}, "dipole_e_Å": 0.36}, {"state": "the arriving gas", "is": "a molecule of HfC₁₁H₂₃N₃", "lengths_Å": {"Hf103–N124": 2.05}, "bonded_neighbours_Å": {"Hf103": "N133 2.04, N115 2.04, N124 2.05, C107 2.51, C106 2.53, C108 2.54, C104 2.55, C105 2.56", "N124": "C123 1.45, C125 1.45, Hf103 2.05"}, "hirshfeld_charges_e": {"N124": -0.27}, "homo_lumo_gap_eV": {"r²SCAN+rVV10": 3.76, "HSE06-D3(BJ)": 4.57}}, {"state": "the adsorbed complex", "is": "a minimum off the path, the lowest that was found with the gas whole, which may lie at another site", "energy_eV": -1.54, "lengths_Å": {"Hf103–N124": 2.08, "N124–H96": 1.72, "N115–H95": 1.82}, "bonded_neighbours_Å": {"H95": "O94 0.99", "H96": "O79 1.00", "Hf103": "N133 2.03, N124 2.08, N115 2.08, C106 2.47, C107 2.47, C108 2.52, C105 2.53, C104 2.56", "N115": "C116 1.46, C114 1.47, Hf103 2.08", "N124": "C125 1.46, C123 1.47, Hf103 2.08"}, "bader_charges_e": {"H95": 0.65, "H96": 0.66, "Hf103": 2.28, "N115": -1.29, "N124": -1.31, "sum over the atoms from the gas": 0.16}, "hirshfeld_charges_e": {"H95": 0.09, "H96": 0.09, "N115": -0.23, "N124": -0.23}, "gap_eV": {"r²SCAN+rVV10": 2.87, "HSE06-D3(BJ)": 3.74}, "dipole_e_Å": 0.95}, {"state": "the path's start", "is": "no minimum, but the point from which DFT's free relaxation began, as the potential's search placed it", "energy_eV": -0.25, "lengths_Å": {"H99–N124": 2.98, "Hf103–O82": 4.99, "O82–H99": 0.96, "Hf103–N124": 2.06}}, {"state": "the path's end", "is": "a minimum", "energy_eV": -2.8, "lengths_Å": {"H99–N124": 1.02, "Hf103–O82": 2.13, "O82–H99": 2.42, "Hf103–N124": 2.38}, "bonded_neighbours_Å": {"O82": "Ta72 1.81, Hf103 2.13", "H99": "N124 1.02", "Hf103": "N133 2.06, N115 2.07, N124 2.38, O82 2.13, C108 2.49, C104 2.52, C107 2.52, C105 2.56, C106 2.57", "N124": "H99 1.02, C125 1.47, C123 1.48, Hf103 2.38"}, "hirshfeld_charges_e": {"O82": -0.41, "H99": 0.09, "N124": -0.12}, "gap_eV": {"r²SCAN+rVV10": 1.69, "HSE06-D3(BJ)": 2.53}, "dipole_e_Å": 0.41}, {"state": "the surface after the step", "is": "a minimum", "lengths_Å": {"Hf103–O82": 2.02}, "bonded_neighbours_Å": {"O82": "Ta72 1.84, Hf103 2.02", "Hf103": "N115 2.01, N133 2.02, O82 2.02, C108 2.49, C107 2.50, C104 2.51, C106 2.55, C105 2.56, C114 2.83"}, "bader_charges_e": {"O82": -1.19, "Hf103": 2.32}, "hirshfeld_charges_e": {"O82": -0.43}, "gap_eV": {"r²SCAN+rVV10": 2.45, "HSE06-D3(BJ)": 3.31}, "band_edges_from_the_vacuum_eV": {"r²SCAN+rVV10": {"highest_filled": -4.89, "lowest_empty": -2.44}, "HSE06-D3(BJ)": {"highest_filled": -5.48, "lowest_empty": -2.17}}, "dipole_e_Å": 0.69}, {"state": "the leaving gas", "is": "a molecule of C₂H₇N", "lengths_Å": {"H99–N124": 1.01}, "bonded_neighbours_Å": {"H99": "N124 1.01", "N124": "H99 1.01, C125 1.45, C123 1.45"}, "bader_charges_e": {"H99": 0.39, "N124": -1.14}, "hirshfeld_charges_e": {"H99": 0.1, "N124": -0.17}, "homo_lumo_gap_eV": {"r²SCAN+rVV10": 5.13, "HSE06-D3(BJ)": 5.61}}]}, "structures": {"about": "Positions in Å of the reacting groups and the atoms that hold them, with the vacuum along +z. The slab is periodic in its plane, so two bonded atoms may be printed a cell apart. The minima and saddles are r²SCAN+rVV10's.", "the path's start": "Ta72 8.03 3.80 15.91; O82 8.57 4.29 17.65; H99 8.68 3.82 18.49; Hf103 8.73 4.64 22.63; C104 6.99 6.41 23.22; C105 7.87 7.03 22.29; C106 7.73 6.36 21.05; C107 6.77 5.32 21.22; C108 6.31 5.37 22.55; H109 6.87 6.68 24.26; H110 8.54 7.85 22.50; H111 8.27 6.57 20.14; H112 6.45 4.64 20.45; H113 5.58 4.70 22.99; C114 11.20 4.64 24.25; N115 9.97 5.40 24.06; C116 9.96 6.54 24.95; H117 12.10 5.25 24.03; H118 11.30 4.28 25.29; H119 11.23 3.76 23.59; H120 9.05 7.13 24.82; H121 10.01 6.22 26.00; H122 10.83 7.20 24.78; C123 10.36 2.63 20.81; N124 10.01 3.99 21.15; C125 10.88 4.94 20.48; H126 9.72 1.92 21.34; H127 10.26 2.43 19.73; H128 11.40 2.40 21.07; H129 10.78 4.90 19.38; H130 10.67 5.97 20.80; H131 11.94 4.74 20.72; C132 7.20 2.03 22.78; N133 8.13 2.89 23.48; C134 8.38 2.41 24.82; H135 6.23 1.96 23.30; H136 7.01 2.39 21.77; H137 7.59 1.00 22.69; H138 9.07 3.08 25.35; H139 8.82 1.40 24.81; H140 7.46 2.35 25.41", "the path's end": "Ta72 7.99 3.80 15.94; O82 8.47 4.32 17.61; H99 10.15 5.96 17.00; Hf103 8.48 5.64 19.29; C104 7.19 7.60 20.19; C105 7.97 8.14 19.14; C106 7.53 7.59 17.92; C107 6.46 6.70 18.21; C108 6.25 6.71 19.61; H109 7.29 7.82 21.24; H110 8.79 8.84 19.26; H111 7.95 7.76 16.93; H112 5.90 6.11 17.50; H113 5.52 6.12 20.14; C114 10.40 4.88 21.53; N115 9.73 6.01 20.90; C116 10.10 7.22 21.60; H117 11.50 5.01 21.53; H118 10.10 4.79 22.58; H119 10.16 3.94 21.03; H120 9.66 8.11 21.16; H121 9.79 7.17 22.66; H122 11.20 7.36 21.61; C123 11.42 5.03 18.27; N124 10.42 6.09 17.97; C125 11.07 7.41 18.06; H126 10.93 4.05 18.26; H127 12.22 5.04 17.53; H128 11.83 5.21 19.26; H129 12.01 7.43 17.51; H130 10.40 8.17 17.64; H131 11.26 7.64 19.11; C132 7.24 2.71 19.75; N133 7.67 4.00 20.24; C134 7.20 4.18 21.60; H135 6.14 2.65 19.66; H136 7.66 2.48 18.78; H137 7.54 1.91 20.44; H138 7.51 5.15 22.01; H139 7.59 3.40 22.27; H140 6.10 4.12 21.66"}, "run_times": ["search for the step's paths with the learned potential PET-MAD and D3(BJ) (140 atoms): 8,855 s on 16 vCPUs (AMD EPYC).", "first guesses at the step's saddles with the learned potential PET-MAD and D3(BJ) (140 atoms): 834 s on 16 vCPUs (AMD EPYC).", "searches for saddles and their ends with a learned potential, and not DFT, 3 runs (140 atoms): 59 to 356 s each on one shared H100.", "turning groups about their bonds, with no energies: 5 s on 4 vCPUs (AMD EPYC).", "relaxations with a learned potential, and not DFT, 2 runs (130 to 140 atoms): 53 to 55 s each on one shared H100.", "checks of the proposed structures with the learned potential PET-MAD and D3(BJ), 2 runs (140 atoms): 153 to 383 s each on 8 vCPUs (AMD EPYC, Intel Xeon).", "r²SCAN+rVV10 relaxation in VASP, with the learned potential PET-MAD choosing the steps, 11 runs (102 to 140 atoms): 855 to 7,030 s each on 32 vCPUs (AMD EPYC, Intel Xeon).", "r²SCAN+rVV10 single point in VASP, after a rough start in RPBE, 13 runs (102 to 140 atoms): 377 to 1,131 s each on 32 vCPUs (AMD EPYC, Intel Xeon).", "r²SCAN+rVV10 relaxation of a molecule in VASP, with the learned potential PET-MAD choosing the steps, 3 runs (10 to 38 atoms): 204 to 2,849 s each on 8 vCPUs (AMD EPYC, Intel Xeon).", "r²SCAN+rVV10 single point of a molecule in VASP, after a rough start in RPBE, 3 runs (10 to 38 atoms): 141 to 1,393 s each on 8 vCPUs (AMD EPYC, Intel Xeon).", "r²SCAN+rVV10 search for saddles and their ends in VASP, with the learned potential PET-MAD choosing the steps (140 atoms): 4,267 s on 32 vCPUs (AMD EPYC).", "search for the lowest product with the learned potential PET-MAD and D3(BJ) (140 atoms): 669 s on 16 vCPUs (Intel Xeon).", "rev-vdW-DF2 single point in VASP, after a rough start in RPBE, 5 runs (102 to 140 atoms): 398 to 930 s each on 16 vCPUs (AMD EPYC).", "RPBE single point in VASP, after a rough start in RPBE, 5 runs (102 to 140 atoms): 397 to 705 s each on 16 vCPUs (AMD EPYC).", "HSE06-D3(BJ) single point in VASP, after a rough start in RPBE, 5 runs (102 to 140 atoms): 1,339 to 2,386 s each on 32 vCPUs (AMD EPYC, Intel Xeon).", "rev-vdW-DF2 single point of a molecule in VASP, after a rough start in RPBE, 2 runs (10 to 38 atoms): 66 to 1,259 s each on 8 vCPUs (AMD EPYC).", "RPBE single point of a molecule in VASP, after a rough start in RPBE, 2 runs (10 to 38 atoms): 33 to 496 s each on 8 vCPUs (AMD EPYC).", "HSE06-D3(BJ) single point of a molecule in VASP, after a rough start in RPBE, 2 runs (10 to 38 atoms): 47 to 161 s each on 8 vCPUs (AMD EPYC, Intel Xeon).", "r²SCAN+rVV10 force constants by finite differences in VASP, 4 runs (102 to 140 atoms): 2,291 to 12,390 s each on 32 vCPUs (AMD EPYC, Intel Xeon).", "r²SCAN+rVV10 force constants by finite differences in VASP, 2 runs (10 to 38 atoms): 1,930 to 5,612 s each on 8 vCPUs (AMD EPYC)."]}